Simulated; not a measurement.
{"formula": "YCoB5O10", "space_group": "P2_1/c", "property": "magnetic ground state among collinear orders", "method": {"name": "r²SCAN+U (U = 2.3 eV on Co)", "program": "dft", "known_error": "On oxides and halides with a U in our tests, it told rightly whether a magnet has a net moment or is an antiferromagnet in 158 of 184, missed measured ordered moments by 0.3 μB on average, and gave an order to 10 of 11 that really have none. Its competing phases and elements may have used one too. Put on one zero, their energies agreed within 0.13 meV per atom in nine of ten, but about one magnetic run in fifty ended in another state."}, "notes": ["The moments are spins alone, and a site's is that within a sphere whose radius is about 0.4 of its atom's shortest bond.", "A label such as O9 counts that element's sites, in the structure's order.", "In our tests on oxides, the gap in r²SCAN with a U missed measured ones by 0.5 eV on average, and was about as often too wide as too narrow."], "caution": "Some of these results are doubtful; see the notes after them.", "values": {"magnetic_order": "ferromagnetic", "kind_of_order_is_decided_in_this_method": false, "net_moment_μB_per_formula_unit": 3.0, "magnetisation_T": 0.23, "site_moments_μB": {"Co": 2.62, "O9": 0.05}, "list_of_orders": [{"order": "spins opposed in none of the Co–Co pairs at 3.22 Å, all at 5.03 Å, all at 6.95 Å and none at 7.39 Å", "energy_meV_per_magnetic_atom": 0.0}, {"order": "spins opposed in none of the Co–Co pairs at 3.22 Å, all at 5.03 Å, none at 6.95 Å and all at 7.39 Å", "energy_meV_per_magnetic_atom": 0.0}, {"order": "spins opposed in none of the Co–Co pairs at 3.22 Å, none at 5.03 Å, all at 6.95 Å and all at 7.39 Å", "energy_meV_per_magnetic_atom": 0.0}, {"order": "parallel spins", "energy_meV_per_magnetic_atom": 0}, {"order": "spins opposed in all of the Co–Co pairs at 3.22 Å, half at 5.03 Å, half at 6.95 Å and all at 7.39 Å", "energy_meV_per_magnetic_atom": 1.3}]}, "structure": {"cell": {"a": 8.539, "b": 7.595, "c": 12.262, "beta": 130.3}, "sites": [["Y", "4e", 0.0564, 0.1846, 0.2405], ["Co", "4e", 0.4697, 0.5958, 0.8701], ["B", "4e", 0.085, 0.6745, 0.6035], ["B", "4e", 0.1511, 0.6006, 0.9919], ["B", "4e", 0.278, 0.0322, 0.0558], ["B", "4e", 0.3392, 0.5742, 0.2547], ["B", "4e", 0.4769, 0.1878, 0.9107], ["O", "4e", 0.0247, 0.7301, 0.9784], ["O", "4e", 0.0964, 0.1098, 0.9195], ["O", "4e", 0.1135, 0.5531, 0.8715], ["O", "4e", 0.1929, 0.7069, 0.2287], ["O", "4e", 0.2302, 0.5277, 0.6474], ["O", "4e", 0.3126, 0.0911, 0.8013], ["O", "4e", 0.3076, 0.5328, 0.1231], ["O", "4e", 0.3281, 0.6255, 0.5097], ["O", "4e", 0.4216, 0.1519, 0.4279], ["O", "4e", 0.4554, 0.1483, 0.1387]], "relaxed_in": "r²SCAN+U (U = 2.3 eV on Co)", "starting_structure": "a measured one from the Crystallography Open Database"}, "ground_state": {"method": "r²SCAN+U", "program": "dft", "energy_above_hull_meV_per_atom": 0}, "notes_on_the_results": {"notes": ["By their coarse meshes of k-points, the list's energies can be several meV off.", "The magnetic order is undecided, since the lowest states are too close to rank with confidence. One of them has opposed spins and no net moment, and the values are for another.", "This is the lowest state found from 15 collinear starts. The list's distances and energies, per Co, are from rougher runs with fewer k-points, on the structure relaxed from parallel spins. With the full k-points, and relaxed only where that promised a gain, the best other state lies within 0.1 meV per Co of it. The list leaves out further states, from 0.0 up.", "The electrons with a U may settle in several states, and this is the lowest that a search found in this cell."]}}